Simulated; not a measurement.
{"material": "amorphous Ca₀.₆Hf₀.₄O₁.₄ on monolayer MoTe₂", "family": "amorphous insulators on monolayer channels", "design": {"channel": "MoTe2", "host": "Ca", "guest": "Hf", "share": 0.4, "nitrogen": 0}, "what": "one periodic stack of amorphous Ca₀.₆Hf₀.₄O₁.₄ and monolayer MoTe₂, with two interfaces", "formula": "Ca36Hf24Mo12H8O88Te24", "method": "A stack is periodic, with one perfect trigonal prismatic sheet of 12 formula units between the two faces of a film of the insulator. The film was melted and quenched alone by the learned potential PET-MAD, with every mass set to 25 u, and four hydrogens on each face, which extra anions balance (two H₂O in an oxide). Restraints kept it within 21 Å, the anions apart, and each hydrogen on an anion near its face. That potential, with D3's dispersion, laid the sheet on the film and set the stack's height. Then r²SCAN+rVV10 relaxed its atoms for up to about eight steps at Γ, and r²SCAN at one other k-point lined up the sheet and the film's middle by the potentials at their atoms. The insulator's edges are medians over 6 cells of the glass alone, which PET-MAD quenched and r²SCAN relaxed. They are from PBE0 with 1/ε∞ of exact exchange, in one snapshot of PET-MAD's zero-point and 300 K vibrations. The sheet is cut from the 2H crystal, as r²SCAN+rVV10 relaxes that. Its edges are the free sheet's in HSE06, each moved as spin–orbit coupling moves r²SCAN's. The code is our DFT code, but for the crystal, the spin–orbit shifts and the glass's ε∞, which are VASP's.", "check_against_measurements": {"summary": "This method failed its check, against 20 barriers for holes by photoemission on MoS₂ and WS₂ of one or more layers. A change of insulator was 1.31 eV off (root mean square), where 0.5 was allowed and predicting no change gives 1.28. The values were 1.0 eV off, and the worst, one each of TiO₂ and ZnO, 2.5 eV. Three changes of channel on silica were 0.95 eV off, against 0.57. Six conduction edges by internal photoemission were from 0.4 eV too low to 1.4 eV too high. These figures are from before hydrogen was tethered to the anions in the melt. The channel's gap, which the barrier for electrons subtracts, is unchecked, as are the density, the permittivity and the bonds.", "properties": {}}, "caveats": ["The barriers rest on the dipoles of the film's faces, which the potential and the assumed amount of hydrogen set, and the standard errors leave that out. The potential feels no long-range field, and nothing keeps a film unpolarised. So a stack's barriers are for the film's middle, between faces whose own can differ by 2 eV. An insulator that is grown on a sheet may meet it quite differently, and its screening of the sheet's gap isn't included.", "A stack has a gap if r²SCAN gives it over 0.3 eV at its one k-point. The others are averaged in, and the mean is unsound if they are the majority.", "By our own rule, a cell is partly crystallised if its cations' strongest Bragg peak is over half a perfect crystal's. Glassy ones have 0.15 to 0.4 of it, and some lie between.", "The hybrid's gaps of these glasses can miss those of real films by about 2 eV either way. Silica's is 9.9 eV against a measured 8.9 (Afanas'ev and Stesmans, 2000).", "The quick quench leaves defects in some films, such as molecules of water, or silicon with under four anions."], "this_stack": {"electron_barrier_ev": 2.844, "hole_barrier_ev": 1.739, "r2scan_gap_at_one_k_point_ev": 1.188}, "mean_of_all_stacks": {"electron_barrier_ev": 2.956, "hole_barrier_ev": 1.628, "percent_with_a_gap": 100.0}, "partly_crystallised": false, "strongest_bragg_peak_of_the_cations": 0.212, "closest_pair_across_without_hydrogen": {"atoms": "Te–O", "angstrom": 2.93}, "hydrogens_on_no_anion": 0, "oxygens_with_two_or_more_hydrogens": 0, "quench_ps": 15.3, "structure_from_learned_potential": {"lattice_angstrom": [[12.271, 0.0, 0.0], [-6.135, 10.627, 0.0], [0.0, 0.0, 26.273]], "sites_fractional": [["Mo", 0.1661, 0.679, 0.0583], ["Te", 0.8349, 0.3507, 0.9927], ["Te", 0.84, 0.3512, 0.1249], ["Mo", 0.3344, 0.0139, 0.0576], ["Te", 0.9998, 0.6787, 0.989], ["Te", 0.0015, 0.6824, 0.1266], ["Mo", 0.1647, 0.1791, 0.0556], ["Te", 0.8332, 0.8466, 0.9899], ["Te", 0.8353, 0.847, 0.1262], ["Mo", 0.3345, 0.5167, 0.0568], ["Te", 0.9973, 0.18, 0.9882], ["Te", 0.0026, 0.1807, 0.1258], ["Mo", 0.5025, 0.8477, 0.0594], ["Te", 0.1674, 0.5145, 0.9885], ["Te", 0.1692, 0.5142, 0.1268], ["Mo", 0.5022, 0.347, 0.0567], ["Te", 0.1676, 0.012, 0.9883], ["Te", 0.167, 0.0151, 0.1249], ["Mo", 0.6672, 0.6795, 0.0585], ["Te", 0.3352, 0.3485, 0.9884], ["Te", 0.3315, 0.3463, 0.1219], ["Mo", 0.8344, 0.0143, 0.0585], ["Te", 0.5031, 0.6829, 0.9898], ["Te", 0.5006, 0.6791, 0.1269], ["Mo", 0.6672, 0.1803, 0.0592], ["Te", 0.3356, 0.8452, 0.9909], ["Te", 0.3332, 0.8473, 0.1264], ["Mo", 0.8343, 0.5178, 0.0588], ["Te", 0.5029, 0.1796, 0.9895], ["Te", 0.4984, 0.1807, 0.126], ["Mo", 0.0009, 0.8464, 0.0574], ["Te", 0.6686, 0.5146, 0.9892], ["Te", 0.6651, 0.5113, 0.1268], ["Mo", 0.005, 0.3483, 0.0576], ["Te", 0.6676, 0.0141, 0.9907], ["Te", 0.6689, 0.0143, 0.1277], ["O", 0.7035, 0.5247, 0.563], ["O", 0.1901, 0.6683, 0.5014], ["O", 0.761, 0.4181, 0.3324], ["Ca", 0.4164, 0.3956, 0.3991], ["Ca", 0.8494, 0.3173, 0.2897], ["O", 0.2038, 0.8128, 0.5968], ["O", 0.3534, 0.4662, 0.6967], ["O", 0.4244, 0.9097, 0.5209], ["Ca", 0.6513, 0.6955, 0.6994], ["O", 0.9166, 0.2123, 0.7988], ["O", 0.0716, 0.9169, 0.6943], ["Ca", 0.4448, 0.517, 0.2924], ["Hf", 0.5712, 0.9035, 0.7744], ["Hf", 0.9366, 0.9524, 0.6502], ["O", 0.4329, 0.9467, 0.7709], ["O", 0.0017, 0.9919, 0.8052], ["O", 0.0471, 0.7404, 0.2606], ["Hf", 0.2634, 0.0448, 0.7302], ["O", 0.7188, 0.9232, 0.814], ["Ca", 0.9121, 0.5819, 0.5535], ["Ca", 0.7101, 0.8357, 0.3371], ["O", 0.0157, 0.6958, 0.3993], ["O", 0.9111, 0.993, 0.5634], ["Ca", 0.1028, 0.4395, 0.4819], ["Ca", 0.348, 0.9956, 0.3703], ["O", 0.0181, 0.7591, 0.5049], ["Ca", 0.1113, 0.5328, 0.67], ["O", 0.5589, 0.01, 0.643], ["O", 0.1812, 0.7412, 0.6983], ["O", 0.6467, 0.254, 0.5341], ["Hf", 0.4548, 0.1012, 0.8167], ["Hf", 0.5424, 0.9001, 0.4541], ["Ca", 0.6105, 0.9859, 0.5648], ["Hf", 0.08, 0.774, 0.6495], ["O", 0.6454, 0.1497, 0.8127], ["O", 0.8469, 0.8634, 0.7283], ["O", 0.9167, 0.4404, 0.5009], ["Hf", 0.3504, 0.3624, 0.5138], ["Ca", 0.0197, 0.2093, 0.5686], ["O", 0.7153, 0.2874, 0.4295], ["O", 0.2339, 0.281, 0.456], ["Hf", 0.5348, 0.1468, 0.6731], ["Ca", 0.8942, 0.4792, 0.4093], ["O", 0.3764, 0.3599, 0.5944], ["O", 0.1827, 0.046, 0.3598], ["O", 0.4532, 0.2173, 0.4134], ["O", 0.953, 0.1048, 0.6988], ["Ca", 0.369, 0.6821, 0.5288], ["O", 0.692, 0.9079, 0.4153], ["O", 0.2484, 0.3344, 0.3449], ["O", 0.1865, 0.9918, 0.5399], ["O", 0.39, 0.2238, 0.5181], ["O", 0.0166, 0.9796, 0.4609], ["O", 0.1412, 0.3009, 0.7572], ["O", 0.7214, 0.2527, 0.6914], ["Ca", 0.1505, 0.9729, 0.855], ["Hf", 0.9158, 0.5812, 0.8262], ["O", 0.2673, 0.4635, 0.5406], ["Ca", 0.7756, 0.1411, 0.3998], ["O", 0.7512, 0.8841, 0.6397], ["O", 0.271, 0.4827, 0.8261], ["O", 0.6942, 0.1704, 0.3338], ["Hf", 0.8009, 0.2543, 0.5147], ["O", 0.425, 0.7385, 0.8163], ["O", 0.8286, 0.1902, 0.5811], ["Ca", 0.4257, 0.7474, 0.3461], ["O", 0.3202, 0.649, 0.6183], ["O", 0.2641, 0.9191, 0.4495], ["O", 0.5927, 0.8146, 0.5192], ["O", 0.3406, 0.0153, 0.6681], ["O", 0.0611, 0.5568, 0.824], ["O", 0.9761, 0.7624, 0.8409], ["O", 0.4005, 0.3375, 0.2426], ["Ca", 0.5006, 0.1235, 0.4799], ["Hf", 0.6029, 0.261, 0.3632], ["O", 0.6435, 0.4942, 0.6823], ["O", 0.8103, 0.4887, 0.886], ["O", 0.7661, 0.5742, 0.4332], ["O", 0.5055, 0.7601, 0.7251], ["Hf", 0.2256, 0.8409, 0.5184], ["O", 0.2136, 0.5623, 0.7453], ["O", 0.784, 0.391, 0.7952], ["O", 0.0469, 0.4564, 0.2857], ["O", 0.2648, 0.8013, 0.3357], ["O", 0.5183, 0.0104, 0.4082], ["O", 0.8974, 0.643, 0.7538], ["Ca", 0.641, 0.4081, 0.4874], ["O", 0.5138, 0.2607, 0.629], ["Ca", 0.0668, 0.8377, 0.3341], ["O", 0.7195, 0.0503, 0.7372], ["O", 0.4695, 0.1428, 0.3088], ["Hf", 0.3908, 0.585, 0.7618], ["O", 0.9495, 0.2231, 0.4851], ["O", 0.1058, 0.495, 0.4007], ["Ca", 0.2387, 0.0893, 0.4571], ["Hf", 0.5712, 0.4458, 0.6138], ["Ca", 0.8176, 0.4784, 0.7003], ["O", 0.8111, 0.7842, 0.4953], ["Hf", 0.9745, 0.8303, 0.7674], ["Hf", 0.7881, 0.2393, 0.7604], ["O", 0.5298, 0.3837, 0.3344], ["O", 0.4782, 0.1791, 0.7414], ["O", 0.413, 0.7256, 0.4359], ["Ca", 0.2334, 0.7499, 0.7837], ["Ca", 0.0871, 0.1586, 0.3917], ["Hf", 0.1415, 0.2455, 0.688], ["O", 0.8658, 0.7951, 0.3677], ["Ca", 0.7711, 0.0884, 0.6561], ["O", 0.2737, 0.1985, 0.7002], ["O", 0.161, 0.8899, 0.7764], ["O", 0.9662, 0.5893, 0.6382], ["O", 0.9477, 0.8135, 0.6068], ["O", 0.2951, 0.5704, 0.3067], ["O", 0.4987, 0.4872, 0.4774], ["O", 0.1418, 0.3678, 0.6367], ["Ca", 0.6116, 0.6879, 0.4475], ["O", 0.7905, 0.218, 0.8979], ["Hf", 0.9085, 0.751, 0.436], ["Ca", 0.4627, 0.3665, 0.736], ["O", 0.9755, 0.2407, 0.3548], ["O", 0.6569, 0.5868, 0.262], ["Hf", 0.001, 0.9068, 0.5333], ["Ca", 0.3027, 0.1412, 0.6017], ["O", 0.3037, 0.1203, 0.803], ["Ca", 0.3229, 0.2053, 0.311], ["O", 0.3323, 0.9574, 0.8667], ["Ca", 0.178, 0.6585, 0.2714], ["O", 0.098, 0.1157, 0.6255], ["Ca", 0.5987, 0.3682, 0.2541], ["Ca", 0.7169, 0.5771, 0.3453], ["Ca", 0.7037, 0.7512, 0.5705], ["Ca", 0.3667, 0.8327, 0.6561], ["O", 0.688, 0.0698, 0.4876], ["O", 0.5784, 0.8712, 0.2952], ["O", 0.5309, 0.2421, 0.8678], ["O", 0.5284, 0.5542, 0.7709], ["Hf", 0.8763, 0.0313, 0.775], ["Hf", 0.1341, 0.4168, 0.3395], ["Hf", 0.3371, 0.4988, 0.6221], ["Hf", 0.7114, 0.3091, 0.8651], ["Ca", 0.5683, 0.0411, 0.2762], ["O", 0.5356, 0.5961, 0.6161], ["Ca", 0.2023, 0.7078, 0.4142], ["O", 0.9592, 0.3942, 0.7305], ["O", 0.5601, 0.6323, 0.3638], ["O", 0.6841, 0.2385, 0.232], ["Hf", 0.0851, 0.4138, 0.7856], ["Ca", 0.8321, 0.992, 0.4837], ["H", 0.6991, 0.2357, 0.1963], ["H", 0.988, 0.7182, 0.2333], ["H", 0.6917, 0.6397, 0.2327], ["H", 0.3593, 0.3258, 0.2103], ["H", 0.7839, 0.1477, 0.879], ["H", 0.4219, 0.7134, 0.8512], ["H", 0.2845, 0.4204, 0.8425], ["H", 0.3602, 0.9375, 0.8977]]}, "structure_after_r2scan": {"lattice_angstrom": [[12.271, 0.0, 0.0], [-6.135, 10.627, 0.0], [0.0, 0.0, 26.273]], "sites_fractional": [["Mo", 0.0972, 0.6587, 0.0545], ["Te", 0.7784, 0.3448, 0.9928], ["Te", 0.7834, 0.3457, 0.1133], ["Mo", 0.2815, 0.0241, 0.0562], ["Te", 0.9488, 0.6777, 0.9819], ["Te", 0.9474, 0.676, 0.126], ["Mo", 0.0987, 0.1595, 0.0546], ["Te", 0.7818, 0.8418, 0.9919], ["Te", 0.7805, 0.8417, 0.116], ["Mo", 0.2812, 0.5269, 0.0534], ["Te", 0.9492, 0.1756, 0.982], ["Te", 0.9482, 0.177, 0.1253], ["Mo", 0.4664, 0.8417, 0.0545], ["Te", 0.1138, 0.5104, 0.9813], ["Te", 0.1147, 0.5086, 0.1253], ["Mo", 0.4651, 0.3422, 0.0542], ["Te", 0.1164, 0.0088, 0.9841], ["Te", 0.1142, 0.0093, 0.1268], ["Mo", 0.5971, 0.6581, 0.0538], ["Te", 0.2818, 0.3427, 0.9917], ["Te", 0.2818, 0.3438, 0.1153], ["Mo", 0.7823, 0.026, 0.0537], ["Te", 0.4487, 0.6763, 0.9818], ["Te", 0.4477, 0.6743, 0.1258], ["Mo", 0.5974, 0.1578, 0.0542], ["Te", 0.2823, 0.8419, 0.9941], ["Te", 0.2824, 0.8401, 0.1174], ["Mo", 0.7815, 0.5298, 0.0536], ["Te", 0.4456, 0.173, 0.9835], ["Te", 0.45, 0.176, 0.1264], ["Mo", 0.9648, 0.8426, 0.0549], ["Te", 0.6139, 0.5082, 0.9814], ["Te", 0.6145, 0.5092, 0.1254], ["Mo", 0.9657, 0.3432, 0.0529], ["Te", 0.6155, 0.0091, 0.982], ["Te", 0.6162, 0.0089, 0.1258], ["O", 0.7095, 0.5304, 0.5646], ["O", 0.206, 0.6653, 0.5003], ["O", 0.7683, 0.4037, 0.3372], ["Ca", 0.4312, 0.3933, 0.4], ["Ca", 0.8674, 0.3091, 0.2935], ["O", 0.203, 0.8066, 0.5975], ["O", 0.3553, 0.4632, 0.6979], ["O", 0.4355, 0.9022, 0.5255], ["Ca", 0.6543, 0.689, 0.7025], ["O", 0.9192, 0.2121, 0.8003], ["O", 0.0779, 0.9208, 0.6935], ["Ca", 0.4639, 0.5091, 0.2905], ["Hf", 0.5752, 0.902, 0.7735], ["Hf", 0.9433, 0.9615, 0.6473], ["O", 0.4405, 0.9509, 0.7739], ["O", 0.0064, 0.9956, 0.8028], ["O", 0.0803, 0.7543, 0.2585], ["Hf", 0.2733, 0.048, 0.7315], ["O", 0.722, 0.9176, 0.8117], ["Ca", 0.916, 0.5749, 0.5546], ["Ca", 0.7298, 0.841, 0.339], ["O", 0.0357, 0.7007, 0.3989], ["O", 0.9387, 0.0038, 0.5616], ["Ca", 0.1167, 0.4397, 0.4817], ["Ca", 0.3628, 0.9895, 0.3727], ["O", 0.0299, 0.7527, 0.5057], ["Ca", 0.1152, 0.5342, 0.6702], ["O", 0.57, 0.016, 0.6425], ["O", 0.1879, 0.7438, 0.6979], ["O", 0.6704, 0.274, 0.5335], ["Hf", 0.463, 0.1059, 0.8195], ["Hf", 0.5594, 0.9114, 0.456], ["Ca", 0.6334, 0.9616, 0.5719], ["Hf", 0.0817, 0.7736, 0.6507], ["O", 0.6546, 0.1577, 0.8167], ["O", 0.8499, 0.8661, 0.7247], ["O", 0.9394, 0.4436, 0.5027], ["Hf", 0.3591, 0.3609, 0.5148], ["Ca", 0.0417, 0.2205, 0.5675], ["O", 0.7565, 0.2847, 0.4324], ["O", 0.2465, 0.2771, 0.4562], ["Hf", 0.5403, 0.1468, 0.6736], ["Ca", 0.9145, 0.4829, 0.4113], ["O", 0.3839, 0.3615, 0.5961], ["O", 0.207, 0.0482, 0.362], ["O", 0.5011, 0.247, 0.4247], ["O", 0.9596, 0.1105, 0.6991], ["Ca", 0.3852, 0.6805, 0.5272], ["O", 0.7075, 0.9154, 0.4166], ["O", 0.2644, 0.3301, 0.3441], ["O", 0.1971, 0.9879, 0.5412], ["O", 0.3958, 0.2214, 0.5223], ["O", 0.0295, 0.9698, 0.4592], ["O", 0.1463, 0.3036, 0.7599], ["O", 0.7256, 0.2564, 0.6936], ["Ca", 0.1532, 0.9754, 0.8532], ["Hf", 0.9207, 0.5884, 0.8258], ["O", 0.2706, 0.4563, 0.5417], ["Ca", 0.8159, 0.1471, 0.4028], ["O", 0.7616, 0.9059, 0.6316], ["O", 0.2757, 0.4871, 0.828], ["O", 0.7157, 0.1577, 0.3379], ["Hf", 0.8151, 0.257, 0.5138], ["O", 0.4285, 0.7396, 0.8163], ["O", 0.8555, 0.2052, 0.5814], ["Ca", 0.4454, 0.7363, 0.3466], ["O", 0.3316, 0.6517, 0.6169], ["O", 0.2812, 0.9193, 0.4521], ["O", 0.6062, 0.8057, 0.5183], ["O", 0.3473, 0.0165, 0.6684], ["O", 0.066, 0.5631, 0.8237], ["O", 0.9804, 0.7691, 0.8396], ["O", 0.4187, 0.3285, 0.238], ["Ca", 0.5073, 0.122, 0.4936], ["Hf", 0.6267, 0.2452, 0.3721], ["O", 0.6453, 0.49, 0.6844], ["O", 0.8153, 0.5004, 0.8861], ["O", 0.7843, 0.5743, 0.4332], ["O", 0.5091, 0.7582, 0.7248], ["Hf", 0.2363, 0.8338, 0.52], ["O", 0.2166, 0.5622, 0.7453], ["O", 0.7908, 0.3966, 0.7968], ["O", 0.062, 0.4591, 0.2869], ["O", 0.2897, 0.8008, 0.3369], ["O", 0.5398, 0.0343, 0.4149], ["O", 0.9005, 0.6473, 0.7529], ["Ca", 0.6488, 0.4121, 0.4856], ["O", 0.5204, 0.259, 0.6284], ["Ca", 0.0811, 0.8395, 0.3338], ["O", 0.7234, 0.0536, 0.7375], ["O", 0.4909, 0.1422, 0.3153], ["Hf", 0.3931, 0.5854, 0.7619], ["O", 0.9587, 0.2188, 0.4804], ["O", 0.1272, 0.4948, 0.3996], ["Ca", 0.2496, 0.0851, 0.46], ["Hf", 0.5768, 0.4445, 0.615], ["Ca", 0.8214, 0.4782, 0.7017], ["O", 0.8248, 0.7826, 0.4957], ["Hf", 0.9792, 0.8352, 0.765], ["Hf", 0.7913, 0.2411, 0.7628], ["O", 0.5332, 0.384, 0.3329], ["O", 0.4836, 0.1789, 0.7428], ["O", 0.4323, 0.736, 0.4353], ["Ca", 0.2381, 0.7526, 0.7827], ["Ca", 0.1067, 0.1592, 0.3909], ["Hf", 0.15, 0.2514, 0.6901], ["O", 0.8824, 0.7951, 0.3667], ["Ca", 0.7887, 0.1146, 0.6569], ["O", 0.2798, 0.2001, 0.7024], ["O", 0.1658, 0.8925, 0.7761], ["O", 0.9684, 0.5892, 0.6399], ["O", 0.9485, 0.813, 0.6074], ["O", 0.3133, 0.565, 0.3042], ["O", 0.5062, 0.4901, 0.4791], ["O", 0.1493, 0.3729, 0.6384], ["Ca", 0.6234, 0.6922, 0.4484], ["O", 0.8215, 0.2442, 0.8986], ["Hf", 0.926, 0.7535, 0.4357], ["Ca", 0.4675, 0.3666, 0.7381], ["O", 0.9961, 0.2402, 0.3513], ["O", 0.6786, 0.5722, 0.2616], ["Hf", 0.0123, 0.9016, 0.5335], ["Ca", 0.3059, 0.1405, 0.6043], ["O", 0.312, 0.1241, 0.8047], ["Ca", 0.3413, 0.2048, 0.3095], ["O", 0.3363, 0.9637, 0.8691], ["Ca", 0.1987, 0.6605, 0.2729], ["O", 0.1087, 0.1244, 0.6276], ["Ca", 0.6145, 0.3542, 0.2611], ["Ca", 0.7255, 0.5693, 0.3473], ["Ca", 0.7153, 0.7383, 0.5707], ["Ca", 0.3707, 0.8358, 0.6518], ["O", 0.698, 0.0634, 0.4967], ["O", 0.5945, 0.8667, 0.2955], ["O", 0.5404, 0.2462, 0.872], ["O", 0.5311, 0.5551, 0.7718], ["Hf", 0.8789, 0.0324, 0.7733], ["Hf", 0.1537, 0.4169, 0.3379], ["Hf", 0.3436, 0.4995, 0.623], ["Hf", 0.7219, 0.3189, 0.8677], ["Ca", 0.5859, 0.0366, 0.28], ["O", 0.5441, 0.5966, 0.6193], ["Ca", 0.2211, 0.7073, 0.4144], ["O", 0.9627, 0.3938, 0.7316], ["O", 0.5771, 0.6365, 0.3634], ["O", 0.7031, 0.2302, 0.2346], ["Hf", 0.0888, 0.4165, 0.7868], ["Ca", 0.846, 0.99, 0.4858], ["H", 0.724, 0.2389, 0.1989], ["H", 0.0191, 0.7294, 0.2318], ["H", 0.7223, 0.6283, 0.2339], ["H", 0.3794, 0.3176, 0.2053], ["H", 0.8324, 0.1885, 0.8759], ["H", 0.424, 0.7105, 0.8507], ["H", 0.2885, 0.4215, 0.8417], ["H", 0.357, 0.9291, 0.8979]]}, "definitions": "The barrier for holes is the channel's valence edge less the insulator's, and that for electrons is the insulator's conduction edge less the channel's. By our own rule, the glass's valence edge passes over one filled level for every 20 anions, which in oxides usually puts it 0.2 to 0.7 eV under the highest, and with nitrogen can put it further. Its conduction edge passes over up to as many empty levels that are spread over fewer than ten atoms.", "run_times": ["r²SCAN and HSE06 on the channel in our DFT code, 2 runs (3 to 12 atoms): 17 to 235 s each on 16 vCPUs (AMD EPYC, Intel Xeon).", "melt, quench and vibrations of the glass with PET-MAD, 6 runs (108 atoms): 1,564 to 2,542 s each on 4 vCPUs (AMD EPYC).", "r²SCAN relaxation of the glass in our DFT code, 6 runs (108 atoms): 190 to 633 s each on 16 vCPUs (AMD EPYC, Intel Xeon).", "levels of the glass in our DFT code, once with HSE06 and twice with dielectric-dependent PBE0, 6 runs (108 atoms): 453 to 905 s each on 16 vCPUs (AMD EPYC, Intel Xeon).", "melt and quench of the film with PET-MAD, 16 runs (156 atoms): 2,237 to 2,769 s each on 4 vCPUs (AMD EPYC).", "relaxation of the sheet on the film with PET-MAD and D3, 16 runs (192 atoms): 594 to 1,136 s each on 4 vCPUs (AMD EPYC).", "r²SCAN+rVV10 relaxation of the stack in our DFT code, 16 runs (192 atoms): 153 to 518 s each on 16 vCPUs (AMD EPYC, Intel Xeon)."]}